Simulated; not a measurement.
{"formula": "Y2Al3", "space_group": "Immm", "property": "electric field gradients and quadrupole couplings", "method": {"name": "r²SCAN", "program": "dft", "known_error": "In our tests on 74 crystals, none a known magnet or with a U, 83 quadrupole couplings lay typically 10% from the measured ones, but small ones can be far off, and in four salts with nearly degenerate d orbitals Fe's Mössbauer splittings were mostly 1.6 to 3 times too large."}, "notes": ["The gradients are for atoms at rest. Vzz is the tensor's principal value of largest size. A coupling is the size of eQVzz/h, for the isotope's tabulated quadrupole moment Q (Stone, IAEA, INDC(NDS)-0833, 2021). A site's number counts its element's sites in the structure's order.", "The gradients are those of the magnetic state, whose order, uneven filling of the orbitals or slight distortion can give a site a gradient or an asymmetry that the structure's symmetry forbids. Where it makes a site's atoms differ, the largest is given. An NQR line leaves out the hyperfine field of that order, which would split it."], "caution": "Some of these results are doubtful; see the notes after them.", "structure": {"cell": {"a": 4.198, "b": 5.847, "c": 9.282}, "sites": [["Y", "4i", 0, 0, 0.2915], ["Al", "2b", 0, 0.5, 0.5], ["Al", "4g", 0, 0.2721, 0]], "relaxed_in": "r²SCAN", "starting_structure": "a calculated one from the Alexandria database"}, "values": {"sites": {"Y": {"Vzz_1e21_V_per_m2": -1.02, "asymmetry": 0.56}, "Al1": {"Vzz_1e21_V_per_m2": -0.63, "asymmetry": 0.14, "Vzz_axis": "along a", "isotope": "27Al", "quadrupole_coupling_size_MHz": 2.23, "highest_NQR_line_MHz": 0.666}, "Al2": {"Vzz_1e21_V_per_m2": -2.19, "asymmetry": 0.25, "Vzz_axis": "along c", "isotope": "27Al", "quadrupole_coupling_size_MHz": 7.76, "highest_NQR_line_MHz": 2.3}}}, "ground_state": {"method": "r²SCAN", "program": "dft", "energy_above_hull_meV_per_atom": 71, "magnetic_order": "ferromagnetic"}, "notes_on_the_results": {"notes": ["By Löwdin's projections, Al1's p orbital along the axis of Vzz holds 0.74 electrons, and the two across it 0.84 each on average; Al2's p orbital along the axis of Vzz holds 0.99 electrons, and the two across it 0.73 each on average. These counts move charge from anions to cations, so they compare only between sites with like neighbours, and to about 0.03 electron. In our tests such counts followed large changes of a gradient, but not always those of about 10%.", "At Y, a coarser mesh of k-points may change the gradient by up to a quarter, or by 0.04 × 10²¹ V/m² where it is small.", "The remaining notes are on the crystal's structure and ground state.", "Another structure of this formula, one from Alexandria in space group Fdd2, lies 26 meV per atom below the crystal.", "DFT often gives a metal weak moments that the real one lacks, so this one's may not be real."]}, "run_times": {"this_property": ["r²SCAN single point with electric field gradients, 2 runs (5 atoms, spin-polarised): 35 s (1,944 k-points) and 47 s (3,645 k-points) on 16 vCPUs (Intel Xeon).", "r²SCAN single point (5 atoms, 864 k-points, spin-polarised): 66 s on 4 vCPUs (Intel Xeon).", "Together these used 26 vCPU-minutes."]}}